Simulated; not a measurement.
{"formula": "Sr2YPaP4", "space_group": "P2/m", "property": "band gap", "method": {"name": "HSE06, without phonons or spin–orbit coupling, but for the values that name the coupling", "program": "dft", "known_error": "In our three tests on gaps that end in an empty f level, HSE06 without spin–orbit coupling lay 0 to 1.1 eV above the measured optical gap."}, "notes": ["The change that spin–orbit coupling makes to the gap is from HSE06 made self-consistent with it.", "Coordinates of k are in the reciprocal axes of the conventional cell.", "The remaining notes are on the crystal's structure and ground state.", "Few compounds of Pa have been made, so a missing competing phase is likelier than usual."], "values": {"band_gap_eV": 0.77, "gap_type": "indirect", "valence_top_at": "zone-boundary point k = (0.5, 0, −0.5)", "conduction_bottom_at": "Γ", "least_direct_gap_eV": 0.83, "least_direct_gap_at": "Γ", "band_gap_with_spin_orbit_eV": 0.77, "gap_type_with_spin_orbit": "indirect, but nearly direct", "least_direct_gap_with_spin_orbit_eV": 0.79}, "structure": {"cell": {"a": 7.118, "b": 4.158, "c": 7.325, "beta": 108.92}, "sites": [["Sr", "1a", 0, 0, 0], ["Sr", "1e", 0.5, 0.5, 0], ["Y", "1f", 0, 0.5, 0.5], ["Pa", "1g", 0.5, 0, 0.5], ["P", "2m", 0.2502, 0, 0.7182], ["P", "2n", 0.2687, 0.5, 0.284]], "relaxed_in": "r²SCAN+rVV10", "starting_structure": "a calculated one from the Alexandria database"}, "ground_state": {"method": "r²SCAN+rVV10", "program": "dft", "energy_above_hull_meV_per_atom": 8, "band_gap_eV": 0.55, "band_gap_with_spin_orbit_eV": 0.53, "magnetic_order": "none"}, "notes_on_the_results": {"notes": ["The coupling changes the ground state's gap by at most a third, and on average narrows its direct gaps by under a third of the least one, so the bands are taken not to be inverted by it."]}, "run_times": {"this_property": ["HSE06 single point with band energies, 2 runs (8 atoms): 46 s (45 k-points, bands at 4 k-points) and 2.5 min (80 k-points, bands at 3 k-points) on 16 vCPUs (Intel Xeon).", "HSE06+SOC single point with band energies (8 atoms, 45 k-points, bands at 1 k-point): 3.5 min on 16 vCPUs (AMD EPYC).", "Together these used 1.8 vCPU-hours."]}}